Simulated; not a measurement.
{"formula": "Ca2In", "space_group": "Pnma", "property": "electric field gradients and quadrupole couplings", "method": {"name": "r²SCAN", "program": "dft", "known_error": "In our tests on 74 crystals, 83 quadrupole couplings of various elements lay typically 10% from the measured ones, and within 25% four times in five, though small ones can be far off."}, "notes": ["The gradients are for atoms at rest. Vzz is the tensor's principal value of largest size. A coupling is the size of eQVzz/h, for the isotope's tabulated quadrupole moment Q (Stone, IAEA, INDC(NDS)-0833, 2021). A site's number counts its element's sites in the structure's order.", "Spin–orbit coupling is left out, which can move the gradients at and beside In. In our tests it moved some heavy elements' by next to nothing, and Bi's in Bi₂Se₃ by over half."], "caution": "Some of these results are doubtful; see the notes after them.", "values": {"sites": {"Ca1": {"Vzz_1e21_V_per_m2": 1.11, "asymmetry": 0.1, "isotope": "43Ca", "quadrupole_coupling_size_MHz": 1.1, "highest_NQR_line_MHz": 0.235}, "Ca2": {"Vzz_1e21_V_per_m2": 1.36, "asymmetry": 0.15, "isotope": "43Ca", "quadrupole_coupling_size_MHz": 1.34, "highest_NQR_line_MHz": 0.286}, "In": {"Vzz_1e21_V_per_m2": 12.1, "asymmetry": 0.73, "Vzz_axis": "at 89° to its shortest bond (to Ca)", "isotope": "115In", "quadrupole_coupling_size_MHz": 226, "highest_NQR_line_MHz": 36.0}}}, "structure": {"cell": {"a": 7.24, "b": 5.366, "c": 9.914}, "sites": [["Ca", "4c", 0.0332, 0.25, 0.2008], ["Ca", "4c", 0.1734, 0.25, 0.5663], ["In", "4c", 0.2259, 0.25, 0.8888]], "relaxed_in": "r²SCAN", "starting_structure": "a measured one from the Crystallography Open Database"}, "ground_state": {"method": "r²SCAN", "program": "dft", "energy_above_hull_meV_per_atom": 0, "magnetic_order": "none"}, "notes_on_the_results": {"notes": ["By Löwdin's projections, In's p orbital along the axis of Vzz holds 0.84 electrons, and the two across it 1.04 each on average. These counts move charge from anions to cations, so they compare only between sites with like neighbours, and to about 0.03 electron. They can explain a change of tens of percent in a gradient, but no smaller one.", "At Ca1 and Ca2, a coarser mesh of k-points may change the gradient by up to a quarter, or by 0.04 × 10²¹ V/m² where it is small.", "The remaining notes are on the crystal's structure and ground state.", "Learned potentials relaxed some other structures of this formula and put them higher, and DFT didn't calculate them, so one may still be lower."]}, "run_times": {"this_property": ["r²SCAN single point with electric field gradients, 2 runs (12 atoms): 5 s (240 k-points) and 7 s (490 k-points) on 16 vCPUs (AMD EPYC).", "r²SCAN single point (12 atoms, 240 k-points): 7 s on 16 vCPUs (AMD EPYC).", "Together these used 5.1 vCPU-minutes."]}}